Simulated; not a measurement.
{"formula": "Ti5S8", "space_group": "Pm", "property": "Bader charges", "method": {"name": "r²SCAN+rVV10, with Bader's analysis of the density", "program": "our DFT code", "known_error": "In our tests on over 100 crystals, our DFT code's and VASP's mean charges of an element differed by 0.01 e in the median, and by about 0.3 e at most, in perchlorates, where our DFT code's match a calculation with all the electrons."}, "notes": ["Sites are numbered by element in the order of the structure's list, and are given only where an element's atoms differ by 0.05 e or more.", "A Bader charge is not an oxidation state: in a salt it's usually smaller, and in an alloy it also counts how the atoms share the space.", "Our own script averages the atoms' charges, and gives any maximum of the density on a bond between two like atoms of a non-metal or metalloid to those atoms.", "Electrons between the atoms, as in an electride, count as an atom's unless the density has a maximum there.", "The remaining notes are on the crystal's structure and ground state.", "Without a U, r²SCAN+rVV10 can turn an insulating sulfide or selenide with moments into a metal, as r²SCAN did GaV₄S₈ in our tests, though most such metals had no gap in HSE06 either."], "caution": "The crystal's structure or ground state is in some doubt; see the notes after the results.", "structure": {"cell": {"a": 5.927, "b": 3.416, "c": 34.796, "beta": 90.09}, "sites": [["Ti", "1a", 0, 0, 0], ["Ti", "1a", 0.026, 0, 0.4977], ["Ti", "1a", 0.0254, 0, 0.5868], ["Ti", "1a", 0.3386, 0, 0.1638], ["Ti", "1a", 0.3443, 0, 0.8309], ["Ti", "1a", 0.3437, 0, 0.9198], ["Ti", "1a", 0.6826, 0, 0.6668], ["Ti", "1a", 0.6853, 0, 0.333], ["Ti", "1a", 0.6832, 0, 0.2439], ["Ti", "1b", 0.1827, 0.5, 0.6642], ["Ti", "1b", 0.1998, 0.5, 0.3323], ["Ti", "1b", 0.5009, 0.5, 0.9975], ["Ti", "1b", 0.5402, 0.5, 0.4985], ["Ti", "1b", 0.8389, 0.5, 0.1664], ["Ti", "1b", 0.8588, 0.5, 0.8315], ["S", "1a", 0.0204, 0, 0.7048], ["S", "1a", 0.0267, 0, 0.371], ["S", "1a", 0.0195, 0, 0.2074], ["S", "1a", 0.0188, 0, 0.874], ["S", "1a", 0.3383, 0, 0.038], ["S", "1a", 0.3663, 0, 0.4596], ["S", "1a", 0.3593, 0, 0.2898], ["S", "1a", 0.3626, 0, 0.6232], ["S", "1a", 0.6759, 0, 0.1258], ["S", "1a", 0.6848, 0, 0.7928], ["S", "1a", 0.6805, 0, 0.9564], ["S", "1a", 0.7006, 0, 0.5409], ["S", "1b", 0.1597, 0.5, 0.9565], ["S", "1b", 0.1723, 0.5, 0.1245], ["S", "1b", 0.1836, 0.5, 0.7907], ["S", "1b", 0.1987, 0.5, 0.5417], ["S", "1b", 0.4983, 0.5, 0.2073], ["S", "1b", 0.5168, 0.5, 0.7062], ["S", "1b", 0.5173, 0.5, 0.8748], ["S", "1b", 0.5252, 0.5, 0.3731], ["S", "1b", 0.8412, 0.5, 0.6233], ["S", "1b", 0.835, 0.5, 0.0393], ["S", "1b", 0.865, 0.5, 0.4575], ["S", "1b", 0.8574, 0.5, 0.289]], "relaxed_in": "r²SCAN+rVV10", "starting_structure": "a calculated one from the Materials Project"}, "values": {"mean_charges_e": {"Ti": 1.73, "S": -1.08}, "charges_of_unlike_sites_e": {"Ti1": 1.75, "Ti2": 1.75, "Ti3": 1.62, "Ti4": 1.75, "Ti5": 1.75, "Ti6": 1.62, "Ti7": 1.75, "Ti8": 1.75, "Ti9": 1.62, "Ti10": 1.75, "Ti11": 1.78, "Ti12": 1.75, "Ti13": 1.78, "Ti14": 1.75, "Ti15": 1.78, "S1": -0.96, "S2": -0.97, "S3": -1.17, "S4": -1.13, "S5": -0.96, "S6": -0.97, "S7": -1.13, "S8": -1.17, "S9": -0.96, "S10": -0.97, "S11": -1.16, "S12": -1.13, "S13": -1.31, "S14": -0.94, "S15": -0.95, "S16": -1.23, "S17": -1.31, "S18": -0.95, "S19": -1.22, "S20": -0.96, "S21": -1.31, "S22": -0.94, "S23": -0.96, "S24": -1.22}, "mean_basin_volumes_Å3": {"Ti": 9.1, "S": 23.7}}, "ground_state": {"method": "r²SCAN+rVV10", "program": "our DFT code", "energy_above_hull_meV_per_atom": 41, "magnetic_order": "antiferromagnetic"}, "notes_on_the_results": {"notes": ["The remaining notes are on the crystal's structure and ground state.", "Another structure of this formula, one from the Materials Project in space group C2/m, lies 38 meV per atom below the crystal.", "Only some starts reach its moments, and DFT often gives such a metal moments that the real one lacks, so this one's may not be real."]}, "run_times": {"this_property": ["Our DFT code, r²SCAN+rVV10 single point with Bader charges (78 atoms, 60 k-points, spin-polarised): 21 min on 16 vCPUs (Intel Xeon)."]}}